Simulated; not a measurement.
{"formula": "Mn(BF4)2", "space_group": "Pnma", "property": "relaxed structure and formation energy", "method": {"name": "r²SCAN+U (U = 1.7 eV on Mn)", "program": "dft", "known_error": "On oxides and halides with a U in our tests, it missed measured formation enthalpies by 0.03 eV per atom and volumes by 1% on average. Its competing phases and elements may have used any of our builds. Put on one zero, their energies agreed within 0.13 meV per atom in nine of ten, but about one magnetic run in fifty ended in another state."}, "notes": ["A learned potential took the relaxation's first steps, and DFT finished it. No distortion of lower symmetry was looked for, except any that an order of spins or orbitals brings, so the crystal may be unstable against one.", "The hull is built from a list of measured and predicted phases of these elements, in the same method. Most of those were relaxed by a learned potential and then loosely by DFT, which in a few left the potential's cell as it was.", "The energies of the metals with a U, and of O₂, F₂ and Cl₂, each have a shift that is fitted to measured formation enthalpies.", "In our tests on fluorides of Cr and Co, the method favoured the metal's higher valence by about 0.2 eV per metal atom, which bears on the energy above the hull.", "A label such as B1 counts that element's sites, in the structure's order.", "The formation energy is relative to Mn's fitted energy, α-rhombohedral B and F₂'s fitted energy.", "Our list of phases has no other structure of this formula, so none was compared.", "In our tests on five chlorides and bromides, the gap in r²SCAN with a U was up to 1.5 eV too narrow. We have tested no fluoride, whose gap may be several eV too narrow.", "r²SCAN+U can choose the wrong magnetic order, or give one to a crystal that really has none."], "caution": "Some of these results are doubtful; see the notes after them.", "structure": {"cell": {"a": 8.531, "b": 5.458, "c": 10.835}, "sites": [["Mn", "4c", 0.2464, 0.25, 0.1078], ["B", "4c", 0.1495, 0.25, 0.4097], ["B", "4c", 0.5002, 0.25, 0.6563], ["F", "4c", 0.0648, 0.25, 0.9634], ["F", "4c", 0.1118, 0.25, 0.7542], ["F", "4c", 0.2616, 0.25, 0.3154], ["F", "4c", 0.4977, 0.25, 0.1407], ["F", "8d", 0.0971, 0.5409, 0.1672], ["F", "8d", 0.1682, 0.0398, 0.4824]], "relaxed_in": "r²SCAN+U (U = 1.7 eV on Mn)", "before_relaxation": {"source": "a measured one from the Crystallography Open Database", "space_group": "Pnma", "cell": {"a": 8.604, "b": 5.45, "c": 10.867}, "sites": [["Mn", "4c", 0.2473, 0.25, 0.1022], ["B", "4c", 0.1476, 0.25, 0.4071], ["B", "4c", 0.4964, 0.25, 0.6565], ["F", "4c", 0.0754, 0.25, 0.9544], ["F", "4c", 0.0912, 0.25, 0.7456], ["F", "4c", 0.2531, 0.25, 0.3116], ["F", "4c", 0.4949, 0.25, 0.1395], ["F", "8d", 0.1002, 0.5429, 0.1585], ["F", "8d", 0.1663, 0.0414, 0.4791]]}}, "values": {"formation_energy_eV_per_atom": -3.066, "energy_above_hull_meV_per_atom": 0, "band_gap_eV": 6.59, "gap_is_direct": true, "least_direct_gap_eV": 6.59, "density_g_per_cm3": 3.01, "volume_Å3_per_atom": 11.47, "magnetic_order": "antiferromagnetic", "kind_of_order_is_decided_in_this_method": false, "net_moment_μB_per_formula_unit": 0.0, "dimensions_of_bonding": 3, "is_polar": false, "nearest_neighbours_Å": {"B–F": 1.36, "Mn–F": 2.13}, "neighbours": {"Mn": "7 F at 2.13 to 2.25 Å", "B1 and B2": "4 F at 1.36 to 1.42 Å", "F1, F3, F4, F5 and F6": "1 B at 1.40 to 1.42 Å and 1 Mn at 2.13 to 2.25 Å (B–F–Mn 134 to 166°)", "F2": "1 B at 1.36 Å"}, "lowest_mixture_of_other_formulas": [{"formula": "Mn(BF4)F", "space_group": "C2/c", "share_of_atoms": 0.636, "formation_energy_eV_per_atom": -3.027, "structure_is_from": "Alexandria"}, {"formula": "BF3", "space_group": "P2_1/c", "share_of_atoms": 0.364, "formation_energy_eV_per_atom": -3.014, "structure_is_from": "the Materials Project"}], "energy_above_that_mixture_meV_per_atom": -44}, "measured": ["Measured at an unlisted temperature: a = 8.604 Å, b = 5.450 Å and c = 10.867 Å (Cockman et al., Inorganic Chemistry, 1988; COD 4331423). The relaxed volume is 1.0% smaller. In the measured cell, the relaxed fractional coordinates put every atom within 0.20 Å of its measured place.", "Measured: volume 11.58 Å³/atom (diffraction)."], "notes_on_the_results": {"notes": ["The lowest orders that were compared lie within 1 meV per magnetic atom of each other, so in this method the crystal would order only below about 10 K, if at all, unless other pairs of spins couple more strongly.", "Through its 7 F, Mn shares corners with 7 B. Through its 4 F, B1 shares corners with 4 Mn. Through its 4 F, B2 shares corners with 3 Mn.", "The relaxed crystal is itself among the listed phases, one from the Materials Project, and the Materials Project or the COD lists a sample in its space group.", "The magnetic order is undecided, since the lowest states are too close to rank with confidence.", "The gap depends on the order: in r²SCAN+U and on the same k-points, another state, with a net moment of 2.5 μB per formula unit, has a gap that is 0.05 eV narrower.", "Occupations of the d shells' natural orbitals, out of 1 for each spin, with U = 1.7 eV on Mn: Mn, majority 1.00 × 3, 0.99 × 2 and minority 0.05, 0.04 × 2, 0.02 × 2.", "The band gap is direct, at Γ. The conduction bands are as low at the zone-boundary point k = (0, 0, 0.5), to within 0.01 eV. Here k is in the reciprocal axes of the conventional cell."]}, "run_times": {"relaxation_and_ground_state": ["The learned potential PET-OMat, first guess at the structure, which DFT may not use (44 atoms): 11 s on 4 vCPUs (AMD EPYC).", "r²SCAN+U single point, 15 runs (spin-polarised): from 9 s (44 atoms, 24 k-points, light settings) to 45 s (44 atoms, 90 k-points) on 16 vCPUs (AMD EPYC), summing to 5.2 min.", "r²SCAN+U relaxation (44 atoms, 24 k-points, spin-polarised, 7 steps): 22 s on 16 vCPUs (AMD EPYC).", "r²SCAN+U single point with band energies, 2 runs (44 atoms, 90 k-points, spin-polarised): 60 s (bands at 59 k-points) and 1.8 min (bands at 15 k-points) on 16 vCPUs.", "Together these used 2.2 vCPU-hours."]}}